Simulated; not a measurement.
{"formula": "FeNi6Sb", "space_group": "P4/mmm", "property": "Mössbauer parameters", "of": {"nucleus": "121Sb"}, "method": {"name": "r²SCAN", "program": "dft", "known_error": "In our tests its isomer shifts missed 16 measured ones by 0.5 mm/s on average, and its quadrupole couplings missed 83 measured ones of various elements, three of them Sb's, by 10% in the median."}, "notes": ["The parameters are for atoms at rest. Velocities are for the γ ray of 37.13 keV. The coupling is eQVzz, for the ground level's tabulated quadrupole moment Q of −543 mb (Stone, IAEA, INDC(NDS)-0833, 2021).", "The hyperfine field rests on the calculated magnetic order, leaves out its orbital and dipolar parts, and isn't given as a value. At Sb in Pd₂MnSb it was 15% too large (Phys. Rev. C 13, OSTI 7362589).", "The isomer shift is against InSb, from the density at the nucleus by a straight line that is fitted to the measured shifts of 16 sites. In our tests that line put InSb itself at +0.47 mm/s, and not at zero. How well it ranks similar crystals hasn't been tested.", "Spin–orbit coupling is left out, which can move the gradients at and beside Sb. In our tests it moved some heavy elements' by next to nothing, and Bi's in Bi₂Se₃ by over half.", "The gradients are those of the magnetic state, whose order, uneven filling of the orbitals or slight distortion can give a site a gradient or an asymmetry that the structure's symmetry forbids.", "The remaining notes are on the crystal's structure and ground state.", "r²SCAN puts the magnetic metals Cr, Fe and Co too low in energy beside many of their compounds, so one that has been made can seem unstable, most of all where that element is among its competing phases.", "r²SCAN can give a metal moments that are too large, or that the real one lacks, and can choose the wrong order."], "caution": "The crystal's structure or ground state is in some doubt; see the notes after the results.", "values": {"sites": {"Sb": {"isomer_shift_mm_per_s": 2.93, "quadrupole_coupling_mm_per_s": -2.51, "Vzz_1e21_V_per_m2": 5.74, "asymmetry": 0, "Vzz_axis": "along c", "contact_hyperfine_field_T": null}}}, "structure": {"cell": {"a": 3.622, "c": 7.168}, "sites": [["Fe", "1a", 0, 0, 0], ["Ni", "1c", 0.5, 0.5, 0], ["Ni", "1d", 0.5, 0.5, 0.5], ["Ni", "4i", 0, 0.5, 0.2342], ["Sb", "1b", 0, 0, 0.5]], "relaxed_in": "r²SCAN", "starting_structure": "a calculated one from the Alexandria database"}, "ground_state": {"method": "r²SCAN", "program": "dft", "energy_above_hull_meV_per_atom": 36, "magnetic_order": "antiferromagnetic", "kind_of_order_is_decided_in_this_method": false}, "notes_on_the_results": {"notes": ["At Sb the calculation gives a contact hyperfine field of zero.", "By Löwdin's projections, Sb's valence shell holds 1.62 s and 3.69 p electrons, of which the p orbital along the axis of Vzz holds 1.22 electrons, and the two across it 1.23 each on average. These counts move charge from anions to cations, so they compare only between sites with like neighbours, and to about 0.03 electron. In our tests an imbalance of under 0.2 electron followed the gradient poorly. In a few test crystals an s electron was worth about −19 mm/s of shift, and a p electron +1.", "The remaining notes are on the crystal's structure and ground state.", "The magnetic order is undecided, since the lowest states are too close to rank with confidence."]}, "run_times": {"this_property": ["r²SCAN single point with electric field gradients, 2 runs (16 atoms, spin-polarised): 30 s (484 k-points) and 53 s (972 k-points) on 16 vCPUs (AMD EPYC).", "r²SCAN single point (16 atoms, 484 k-points, spin-polarised): 42 s on 16 vCPUs (AMD EPYC).", "Together these used 33 vCPU-minutes."]}}